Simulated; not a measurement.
{"formula": "ZrTiO4", "space_group": "I4_1/a", "property": "Seebeck coefficient against doping and temperature", "of": {"carriers": "holes"}, "method": {"name": "Boltzmann equation at a constant relaxation time, on r²SCAN's bands with spin–orbit coupling", "program": "The DFT code and BoltzTraP2 26.3.1", "known_error": "In our only tests with gaps over 1 eV in r²SCAN, on three oxides and TiCoSb, whose gaps reach 2.2 eV, it fell short of all 14 measured coefficients, typically by a third."}, "notes": ["BoltzTraP2 interpolated the bands from 204 k-points that symmetry leaves distinct, and misses further points near the edges by about 1 meV.", "Each mass is that of one parabolic band with as many holes and the same conductivity or Seebeck coefficient.", "The values without an axis are for grains of all orientations side by side.", "While one sign of carrier conducts, the coefficient depends on how the relaxation time changes with energy, and not on its length. The second set of values has scattering in proportion to the density of states, which in doped crystals missed measurements by more, nearly always falling short, and sometimes had the wrong sign.", "Doping only moves the Fermi level in the static crystal's bands, which is crude at 10²¹ per cm³. Phonon drag and polarons are left out, and whether the crystal can be so doped or so heated isn't calculated.", "The remaining notes are on the crystal's structure and ground state.", "In a wide-gap oxide of Ti, V, Nb, Ta, Mo or W, the gap in r²SCAN is typically 0 to 15% below the measured edge of absorption, by our tests."], "caution": "Some of these results are doubtful; see the notes after them.", "values": {"net_doping_per_cm3": [1e+18, 1e+19, 1e+20, 1e+21], "seebeck_coefficient_microvolt_per_K": {"300 K": [659, 461, 270, 127], "600 K": [786, 588, 392, 210], "900 K": [841, 643, 445, 252]}, "seebeck_coefficient_with_scattering_by_density_of_states_microvolt_per_K": {"300 K": [580, 383, 192, 39], "600 K": [689, 491, 295, 118], "900 K": [759, 560, 363, 176]}, "seebeck_coefficient_by_axis_microvolt_per_K": {"a": {"300 K": [654, 456, 264, 118], "600 K": [775, 577, 380, 199], "900 K": [831, 633, 435, 242]}, "c": {"300 K": [678, 481, 291, 157], "600 K": [820, 622, 425, 240], "900 K": [868, 669, 471, 276]}}, "conductivity_over_relaxation_time_1e18_per_ohm_m_s": {"300 K": [0.012, 0.12, 1.2, 10], "600 K": [0.0092, 0.092, 0.91, 8.3], "900 K": [0.0071, 0.071, 0.71, 6.7]}, "conductivity_over_relaxation_time_by_axis_1e18_per_ohm_m_s": {"a": {"300 K": [0.015, 0.15, 1.5, 12], "600 K": [0.01, 0.1, 1.0, 9.1], "900 K": [0.0076, 0.076, 0.76, 7.0]}, "c": {"300 K": [0.0072, 0.072, 0.71, 6.8], "600 K": [0.0067, 0.067, 0.67, 6.6], "900 K": [0.006, 0.06, 0.6, 5.9]}}, "fermi_level_below_the_valence_band_top_eV": {"300 K": [-0.13, -0.07, -0.01, 0.08], "600 K": [-0.34, -0.22, -0.1, 0.04], "900 K": [-0.57, -0.39, -0.21, -0.03]}, "conductivity_mass_in_electron_masses": {"300 K": [2.3, 2.3, 2.3, 2.8], "600 K": [3.1, 3.1, 3.1, 3.4], "900 K": [4.0, 4.0, 4.0, 4.2]}, "seebeck_mass_in_electron_masses": {"300 K": [3.6, 3.6, 3.7, 4.8], "600 K": [4.8, 4.8, 4.9, 5.2], "900 K": [4.9, 4.9, 4.9, 5.0]}, "highest_power_factor_over_relaxation_time_1e10_W_per_m_K2_s": {"300 K": 16, "600 K": 37, "900 K": 42}, "doping_at_that_power_factor_per_cm3": {"300 K": 1e+21, "600 K": 1e+21, "900 K": 1e+21}, "seebeck_coefficient_at_that_power_factor_microvolt_per_K": {"300 K": 127, "600 K": 210, "900 K": 252}, "gap_of_these_bands_eV": 3.64}, "structure": {"origin_choice": 2, "cell": {"a": 4.961, "c": 10.485}, "sites": [["Zr", "4a", 0, 0.25, 0.125], ["Ti", "4b", 0, 0.25, 0.625], ["O", "16f", 0.1858, 0.0157, 0.2888]], "relaxed_in": "r²SCAN", "starting_structure": "a calculated one from the Alexandria database"}, "ground_state": {"method": "r²SCAN", "program": "dft", "energy_above_hull_meV_per_atom": 13, "magnetic_order": "none"}, "notes_on_the_results": {"notes": ["The bands have a gap of 3.64 eV, against a gap of 3.65 eV without spin–orbit coupling.", "Within 0.3 eV of their top, the valence bands have maxima at the zone-boundary point k = (0, 0, 1) (one valley, shared by 2 bands). Here k is in the reciprocal axes of the conventional cell. Valleys with a barrier of under 15 meV between them count as one.", "The highest power factor is sought among the dopings of 10¹⁷ to 10²¹ per cm³ that give the coefficient the carriers' own sign, and leave the Fermi level within 0.5 eV of the gap. At 300, 600 and 900 K it is still rising at one of those limits.", "The remaining notes are on the crystal's structure and ground state.", "Another structure of this formula, one from Alexandria in space group P2/c, lies 8 meV per atom below the crystal."]}, "run_times": {"this_property": ["r²SCAN+SOC single point with band energies, 3 runs (12 atoms, 75 k-points): from 8 s (bands at 49 k-points) to 21 s (bands at 155 k-points) on 16 vCPUs (AMD EPYC), summing to 38 s.", "BoltzTraP2, band interpolation and Boltzmann transport (12 atoms, 12 bands, 204 irreducible k-points): 7 s on 4 vCPUs (AMD EPYC).", "BoltzTraP2, band interpolation and search for valleys (12 atoms, 12 bands, 204 irreducible k-points): 2 s on 4 vCPUs (AMD EPYC).", "Together these used 11 vCPU-minutes."]}}